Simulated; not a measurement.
{"formula": "KLi2SbS4", "space_group": "I-42m", "property": "band gap", "method": {"name": "HSE06, without phonons or spin–orbit coupling, but for the values that name the coupling", "program": "dft", "known_error": "In our tests on 150 semiconductors to which it gave 1 to 4 eV, HSE06 missed the measured gap by 0.3 eV on average, and was up to about 1 eV too narrow in ionic ones."}, "notes": ["The change that spin–orbit coupling makes to the gap is from HSE06 made self-consistent with it.", "Coordinates of k are in the reciprocal axes of the conventional cell."], "values": {"band_gap_eV": 3.29, "gap_type": "direct", "valence_top_at": "zone-boundary point k = (0, 0, 1)", "conduction_bottom_at": "zone-boundary point k = (0, 0, 1)", "least_direct_gap_eV": 3.29, "band_gap_with_spin_orbit_eV": 3.29, "least_direct_gap_with_spin_orbit_eV": 3.29}, "structure": {"cell": {"a": 6.725, "c": 8.49}, "sites": [["K", "2a", 0, 0, 0], ["Li", "4d", 0, 0.5, 0.25], ["Sb", "2b", 0, 0, 0.5], ["S", "8i", 0.2011, 0.2011, 0.3405]], "relaxed_in": "r²SCAN", "starting_structure": "a calculated one, made by putting other elements into a structure from the Materials Project or the Crystallography Open Database and relaxing it with the learned potential PET-OMat"}, "ground_state": {"method": "r²SCAN", "program": "dft", "energy_above_hull_meV_per_atom": 0, "band_gap_eV": 2.57, "band_gap_with_spin_orbit_eV": 2.56, "magnetic_order": "none"}, "run_times": {"this_property": ["HSE06 single point with band energies, 2 runs (8 atoms): 8 s (3×3×3 k-mesh, bands at 2 k-points) and 13 s (75 k-points, bands at 4 k-points) on 16 vCPUs (AMD EPYC).", "HSE06+SOC single point with band energies (8 atoms, 3×3×3 k-mesh, bands at 2 k-points): 50 s on 16 vCPUs (AMD EPYC).", "Together these used 19 vCPU-minutes."]}}